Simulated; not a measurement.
{"formula": "AgZrTiS4", "space_group": "Imm2", "property": "magnetic ground state among collinear orders", "method": {"name": "r²SCAN", "program": "dft", "known_error": "On metals with no moment on V to Ni or in an f shell in our tests, it told rightly whether a magnet has a net moment or is an antiferromagnet in 4 of 7, gave moments to 7 of 18 that have no magnetic order, and made weak magnets' moments several times too large. Its competing phases and elements may have used any of our builds. Put on one zero, their energies agreed within 0.13 meV per atom in nine of ten, but about one magnetic run in fifty ended in another state."}, "notes": ["The moments are spins alone, and a site's is that within a sphere whose radius is about 0.4 of its atom's shortest bond.", "The polarisation is averaged over about 0.1 eV.", "Without a U, r²SCAN can turn an insulating sulfide or selenide with moments into a metal, as r²SCAN did GaV₄S₈ in our tests, though most such metals had no gap in HSE06 either.", "r²SCAN can give a metal moments that are too large, or that the real one lacks, and can choose the wrong order."], "caution": "Some of these results are doubtful; see the notes after them.", "values": {"magnetic_order": "ferromagnetic", "kind_of_order_is_decided_in_this_method": false, "net_moment_μB_per_formula_unit": 0.9, "magnetisation_T": 0.072, "site_moments_μB": {"Zr": 0.07, "Ti": 0.6}, "spin_polarisation_at_fermi_level_percent": 61, "list_of_orders": [{"order": "spins opposed in none of the Ti–Ti pairs at 3.66 Å and half at 6.48 Å", "energy_meV_per_magnetic_atom": -1.7}, {"order": "parallel spins", "energy_meV_per_magnetic_atom": 0}, {"order": "spins opposed in none of the Ti–Ti pairs at 3.66 Å and all at 6.48 Å", "energy_meV_per_magnetic_atom": 14.9}, {"order": "spins opposed in half of the Ti–Ti pairs at 3.66 Å and half at 6.48 Å (0.5 μB on Ti)", "energy_meV_per_magnetic_atom": 22}, {"order": "spins opposed in all of the Ti–Ti pairs at 3.66 Å and half at 6.48 Å (0.5 μB on Ti)", "energy_meV_per_magnetic_atom": 29}]}, "structure": {"cell": {"a": 7.333, "b": 7.622, "c": 10.451}, "sites": [["Ag", "2a", 0, 0, 0], ["Ag", "2b", 0, 0.5, 0.2794], ["Zr", "4d", 0, 0.2488, 0.6239], ["Ti", "4c", 0.2686, 0, 0.3829], ["S", "4c", 0.2399, 0, 0.6204], ["S", "4c", 0.2668, 0, 0.144], ["S", "4d", 0, 0.2115, 0.3838], ["S", "4d", 0, 0.2712, 0.8731]], "relaxed_in": "r²SCAN", "starting_structure": "a calculated one from the Alexandria database"}, "ground_state": {"method": "r²SCAN", "program": "dft", "energy_above_hull_meV_per_atom": 30}, "notes_on_the_results": {"notes": ["By their coarse meshes of k-points, the list's energies can be several meV off.", "The crystal's relaxation began in space group Imma with 14 atoms in the primitive cell, and didn't keep that symmetry.", "The magnetic order is undecided, since the lowest states are too close to rank with confidence. One of them has opposed spins and no net moment, and the values are for another.", "This is the lowest state found from nine collinear starts. The list's distances and energies, per Ti, are from rougher runs with fewer k-points, on the structure to which parallel spins first relaxed. With the two compared states relaxed and with the full k-points, the best other state (spins opposed in half of the pairs at 3.66 Å and half at 6.48 Å) lies 3.2 meV per Ti higher. The list leaves out further states, from +23 up.", "Parallel spins gain 5.5 meV per Ti by a distortion that changes the crystal's symmetry, to which an opposed order led, and the comparison allows for that.", "It isn't a half-metal: the minority spin has a gap of 0.83 eV, but the Fermi level lies 0.24 eV above it."]}}